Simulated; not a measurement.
{"formula": "W5Mo", "space_group": "C2/m", "property": "relaxed structure and formation energy", "method": {"name": "r²SCAN", "program": "dft", "known_error": "On alloys and other crystals with few anions or none in our tests, it missed measured formation enthalpies by 0.05 eV per atom and volumes by 1.5% on average. Its competing phases and elements may have used any of our builds. Put on one zero, their energies agreed within 0.13 meV per atom in nine of ten, but about one magnetic run in fifty ended in another state."}, "notes": ["A learned potential took the relaxation's first steps, and DFT finished it. No distortion of lower symmetry was looked for, except any that an order of spins or orbitals brings, so the crystal may be unstable against one.", "The values with spin–orbit coupling rest on a further run, with no atom moved. All the others leave it out.", "The hull is built from a list of measured and predicted phases of these elements, in the same method. Most of those were relaxed by a learned potential and then loosely by DFT, which in a few left the potential's cell as it was.", "In our tests the cohesive energies of 22 transition metals missed by 0.4 eV per atom on average, and a compound carries its elements' errors in proportion.", "The states at the Fermi level are averaged over about 0.1 eV.", "A label such as W1 counts that element's sites, in the structure's order.", "The formation energy is relative to bcc W and bcc Mo."], "values": {"formation_energy_eV_per_atom": 0.005, "energy_above_hull_meV_per_atom": 8, "cohesive_energy_eV_per_atom": 7.57, "band_gap_eV": 0.0, "states_at_fermi_level_per_eV_per_atom": 0.39, "unenhanced_sommerfeld_coefficient_mJ_per_K2_per_mol_of_atoms": 0.91, "density_g_per_cm3": 17.71, "volume_Å3_per_atom": 15.87, "magnetic_order": "none", "formation_energy_with_spin_orbit_eV_per_atom": 0.01, "band_gap_with_spin_orbit_eV": 0.0, "states_at_fermi_level_with_spin_orbit_per_eV_per_atom": 0.36, "dimensions_of_bonding": 3, "is_polar": false, "nearest_neighbours_Å": {"W–Mo": 2.74, "W–W": 2.74}, "neighbours": {"W1": "12 W (8 at 2.74, 2 at 3.16 and 2 at 3.17 Å) and 2 Mo at 3.17 Å", "W2": "2 Mo at 2.74 Å and 12 W (6 at 2.74, 2 at 3.16 and 4 at 3.17 Å)", "W3": "3 Mo (2 at 2.74 and 1 at 3.17 Å) and 11 W (6 at 2.74, 1 at 3.16 and 4 at 3.17 Å)", "Mo": "12 W (8 at 2.74 and 4 at 3.17 Å) and 2 Mo at 3.17 Å"}, "lowest_mixture_of_other_formulas": [{"formula": "W7Mo", "space_group": "R-3m", "share_of_atoms": 0.889, "formation_energy_eV_per_atom": -0.003, "structure_is_from": "Alexandria"}, {"formula": "WMo", "space_group": "Pm-3m", "share_of_atoms": 0.111, "formation_energy_eV_per_atom": -0.008, "structure_is_from": "OQMD"}], "energy_above_that_mixture_meV_per_atom": 8}, "structure": {"cell": {"a": 10.012, "b": 3.165, "c": 6.332, "beta": 108.42}, "sites": [["W", "2a", 0, 0, 0], ["W", "4i", 0.3332, 0, 0.1669], ["W", "4i", 0.3336, 0, 0.6665], ["Mo", "2c", 0, 0, 0.5]], "relaxed_in": "r²SCAN", "before_relaxation": {"source": "a calculated one from the Alexandria database", "space_group": "C2/m", "cell": {"a": 10.068, "b": 3.183, "c": 6.368, "beta": 108.69}, "sites": [["W", "2a", 0, 0, 0], ["W", "4i", 0.3332, 0, 0.1668], ["W", "4i", 0.3334, 0, 0.6664], ["Mo", "2c", 0, 0, 0.5]]}}, "notes_on_the_results": {"notes": ["Another structure of this formula, one from Alexandria in space group Cmmm, is level with the crystal, and has nearly the same volume.", "No lower state came from starting with parallel or opposed spins."]}, "run_times": {"relaxation_and_ground_state": ["The learned potential PET-MAD, first guess at the structure, which DFT may not use (6 atoms): 17 s on 4 vCPUs (Intel Xeon).", "r²SCAN single point, 9 runs (6 atoms): from 9 s (450 k-points, light settings) to 20 s (972 k-points) on 4 vCPUs (Intel Xeon), summing to 2.0 min.", "r²SCAN single point, 4 runs (12 atoms, spin-polarised, light settings): from 13 s (196 k-points) to 25 s (240 k-points) on 16 vCPUs (Intel Xeon), summing to 72 s.", "r²SCAN relaxation, 2 runs (6 atoms): 7 s (432 k-points, 6 steps) and 10 s (972 k-points, 4 steps) on 16 vCPUs (Intel Xeon).", "r²SCAN single point with band energies (6 atoms, 540 k-points, bands at 614 k-points): 12 s on 16 vCPUs (Intel Xeon).", "r²SCAN single point with density of states (6 atoms, 225 k-points, 1,800-point k-mesh for the density of states): 9 s on 16 vCPUs (Intel Xeon).", "r²SCAN+SOC single point with density of states (6 atoms, 225 k-points, 1,800-point k-mesh for the density of states): 31 s on 16 vCPUs (Intel Xeon).", "Together these used 47 vCPU-minutes."]}}